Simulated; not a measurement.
{"formula": "CdMnH2Cl8", "space_group": "C2/m", "property": "refractive index and optical absorption", "method": {"name": "r²SCAN+U+rVV10 by independent particles, moved to HSE06's gap, without excitons, local fields, phonons or spin–orbit coupling", "program": "dft", "known_error": "We have no test on magnets, and in our tests on 54 other crystals with direct gaps over 1.2 eV, it missed the refractive index measured below the gap by 3% on average."}, "notes": ["In a magnet one shift for all transitions is crude, and those within an ion's own shell, which colour many such crystals, are missing. Local fields would lower the index and the absorption most for light polarised perpendicular to its chains.", "The onsets share the error of HSE06's gap. In our tests on 44 magnetic insulators of 3d metals, HSE06 missed the measured gap, mostly an edge of absorption, by 0.7 eV on average, and was usually too wide.", "Coordinates of k are in the reciprocal axes of the conventional cell.", "The remaining notes are on the crystal's structure and ground state.", "In our tests on five chlorides and bromides, the gap in r²SCAN with a U was up to 1.5 eV too narrow.", "r²SCAN+U+rVV10 can choose the wrong magnetic order, or give one to a crystal that really has none."], "caution": "Some of these results are doubtful; see the notes after them.", "structure": {"cell": {"a": 9.789, "b": 7.458, "c": 7.168, "beta": 91.61}, "sites": [["Cd", "2a", 0, 0, 0], ["Mn", "2c", 0, 0, 0.5], ["H", "4i", 0.2653, 0, 0.7914], ["Cl", "4i", 0.2322, 0, 0.5164], ["Cl", "4i", 0.2768, 0, 0.979], ["Cl", "8j", 0.0038, 0.2225, 0.2769]], "relaxed_in": "r²SCAN+U+rVV10 (U = 1.7 eV on Mn)", "starting_structure": "a calculated one from the Alexandria database"}, "values": {"refractive_index_at_long_wavelengths": 2.0, "electronic_permittivity": 4.01, "refractive_index_at_589_nm": 2.21, "refractive_index_at_589_nm_by_polarisation": {"along b": 2.14, "at 12° from a": 2.2, "at 13° from c": 2.29}, "birefringence_at_long_wavelengths": 0.125, "birefringence_at_589_nm": 0.147, "abbe_number": null, "onset_of_direct_absorption_at_1_per_μm_eV": 2.15, "onset_above_band_gap_eV": 0.29, "onset_of_direct_absorption_at_10_per_μm_eV": 2.67, "direct_absorption_at_589_nm_per_μm": 0.76, "efficiency_of_an_ideal_solar_cell_0.5_μm_thick_by_direct_absorption_percent": 17.8}, "ground_state": {"method": "r²SCAN+U+rVV10", "program": "dft", "energy_above_hull_meV_per_atom": 35, "magnetic_order": "ferromagnetic", "kind_of_order_is_decided_in_this_method": false}, "notes_on_the_results": {"notes": ["Every transition is moved up by 0.95 eV, which makes the least direct gap 1.98 eV, as in HSE06. The band gap in HSE06 is 1.86 eV, and without phonons nothing is absorbed between the two.", "The transition across r²SCAN+U+rVV10's least direct gap, at a point near k = (0.37, 0, −0.5), is weak: its Kane energy 2|p|²/m is 0.01 eV, as a mean over polarisations. The first transition at that point whose mean Kane energy is 1 eV or more lies 2.62 eV higher.", "Some polarisation reaches 1 per μm at 1.98 eV, and at 2.40 eV all of them do, a spread of 0.42 eV. The first polarisation lies at 6° from c and the last at 3° from a, 79° apart. In between, the strongest absorption falls back to 1.6 per μm, at 2.10 eV.", "Up to 9 eV, the mean ε₂, smoothed by 0.1 eV, has peaks of 2.5 at 3.0 eV, 3.7 at 4.8 eV and 1.8 at 7.7 eV.", "Light of 589 nm lies above the direct gap, so the index there is the real part of a complex one, which we haven't tested and which can change fast with the wavelength. The mean index rises by 0.2403 from 656 to 486 nm, for an Abbe number of 5.1, which doesn't count, since the crystal absorbs at or near those wavelengths.", "Sunlight (AM1.5G) offers 18.1 mA/cm² above the band gap of 1.86 eV, of which a film 500 nm thick on a mirror, with no reflection at its front, absorbs 12.5 by direct transitions. With only the radiative loss of a perfect absorber with that gap, a film's efficiency would be 17.8%.", "The remaining notes are on the crystal's structure and ground state.", "The crystal's relaxation moved far from the starting structure.", "The crystal's relaxation began in space group P-1 with 12 atoms in the primitive cell, and ended within 0.03 Å of the higher symmetry of space group C2/m.", "The magnetic order is undecided, since the lowest states are too close to rank with confidence.", "The gap depends on the order: in r²SCAN+U+rVV10 and on the same k-points, another state, with opposed spins and no net moment, has a gap that is 0.07 eV wider."]}, "run_times": {"this_property": ["HSE06 single point with band energies (12 atoms, 32 k-points, bands at 8 k-points, spin-polarised): 35 s on 16 vCPUs (Intel Xeon).", "r²SCAN+U+rVV10 single point with independent-particle optics (12 atoms, 144 k-points, 36-point k-mesh for the optics, 103 bands, k·p interpolation between the k-points, spin-polarised): 52 s on 16 vCPUs (Intel Xeon).", "r²SCAN+U+rVV10 single point with independent-particle optics (12 atoms, 144 k-points, 1 k-point for the optics, 23 empty bands, spin-polarised): 63 s on 16 vCPUs (Intel Xeon).", "Together these used 40 vCPU-minutes."]}}